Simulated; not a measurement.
{"step": "Al(C2H5)F2* → Al(C2H5)F* + F*", "face": "Ni₂Al₃(10-11)", "about": "Part of a network of reactions for the thermal atomic layer deposition of Ni2Al3 on itself. The slab was cut from the crystal at rev-vdW-DF2's lattice (a = 4.023, c = 4.895 Å), and is 8.5 Å thick, with its lowest 56% of atoms held and Al outermost. In rev-vdW-DF2 it had the lowest surface energy of 27 endings of 9 low-index faces that aren't polar, each in its smallest cell, at chemical potentials midway between those of the film's equilibria with its two neighbouring solids. In rev-vdW-DF2's tests of this slab with Cl, CO and an adatom, a finer k-mesh than the energies' moved an energy of adsorption by up to 0.01 eV (0.9%), a wider cell (where the site was the same) by 0.01 eV (0.9%), and more held layers by 0.04 eV (2.9%), where the percentages are of those energies' mean size.", "method": "Plane-wave PAW DFT in our DFT code. rev-vdW-DF2 made the structures and vibrations, from starts that learned potentials proposed, and r²SCAN+rVV10, optB88-vdW and RPBE are single points on those structures. optB88-vdW is close kin to rev-vdW-DF2, so their agreement shows little, and RPBE has no dispersion, so it binds large fragments too weakly. A star marks what is adsorbed. Each fragment is alone in its cell on a clean face, where a film that grows is crowded and rough. Energies are electronic, with no zero-point energy unless they say so. The slab is Al60Ni30, with its lowest 50 atoms held, in a cell of 1.21 nm² by 27.5 Å, with a dipole correction. Its k-mesh is 2×2 shifted for structures and 3×3 for energies, which are extrapolated from a Gaussian smearing of 0.2 eV. Each energy had a search for lower electronic states. rev-vdW-DF2's also tested for a magnet, and the other methods have spin only where it found one. Wavenumbers are with the slab held still, so by the reduced mass the stretch of a bond to one of its atoms is too low, by up to about half where that atom is much the lighter. Reactants and products are each at their lowest found, and apart, from runs that aren't among those timed here. Free molecules and solids were relaxed in rev-vdW-DF2 too, in cells and meshes of their own, and each method has one cutoff for them and the slab. Atoms count as bonded within 1.22 times the sum of their covalent radii plus 0.1 Å, and hollows of different stacking aren't told apart.", "search": "The learned potential PET-MAD began 18 scans and 40 guesses with the bonds half made, and refined the lowest, which it also tried at 24 other places. Another learned potential climbed from 32 copies of the lowest tops. DFT tried 4 of the lowest paths, and a lower one may exist. Moves between sites and conformers are taken to be faster than the step. One calculator jumped between all these structures, which is the likely cause of any warning on its trajectory's energy.", "known_errors": ["Against 15 barriers of small molecules on Ru, Rh, Ir and NiAl, derived from measurements (three are those of functionals that match molecular beams, one of them RPBE), the mean absolute error was 0.41 eV (46% of the mean size) in rev-vdW-DF2, 0.50 (55%) in r²SCAN+rVV10, 0.35 (39%) in optB88-vdW and 0.16 (18%) in RPBE. On average rev-vdW-DF2 put the 7 from the gas 0.56 eV (77%) too low, the 5 splittings on the surface 0.29 eV (31%) too low and the 3 recombinations 0.28 eV (22%) too high. In rev-vdW-DF2, 29 differences between them of over 0.2 eV (0.87 on average) were 58% off, and 86% had the right sign. So rev-vdW-DF2 missed our pass mark (0.2 eV and 25%, with differences under 50% off and 85% right in sign). RPBE met it. Trends between faces are barely tested. No measured case had a halogen, a precursor or a large ligand, or was on Mo or a silicide.", "In all 26 whole reactions that were checked against tabulated enthalpies (of metal halides, carbonyls and RuO₄), all four methods put the way from the gaseous precursor to the film too far uphill, by a mean 1.6 to 1.9 eV a molecule (47% to 57% of the mean size). Their spread doesn't show this error, and how it's shared among the steps is unknown.", "A random 162 steps were searched again on PET-MAD alone, about three times as hard and from another seed. In rev-vdW-DF2 its top was over 0.1 eV lower (about 14% of a typical barrier) in 24, and that much higher in 11. Only 10 of the lower ones were converged saddles that lead to the products, and those were at most 0.5 eV lower.", "As a test of the program alone, VASP made r²SCAN+rVV10 single points on the same structures for 1099 steps of smaller fragments without spin. Its barriers differed from our DFT code's by a mean 0.004 eV (0.6% of their mean size), and by at most 0.03."], "outcome": "The top is a saddle that was converged on DFT's forces, with a negative curvature along its mode. DFT relaxations from its two sides gave the structures before and after it. Those could stop at 0.05 eV/Å, so either may be a shelf and no true minimum.", "top_above_the_reactants_eV": {"rev-vdW-DF2": 0.51, "r²SCAN+rVV10": 0.6, "optB88-vdW": 0.51, "RPBE": 0.44, "range": "0.16 eV, 31% of their mean size (0.09 eV without RPBE)"}, "top_above_the_free_molecule_eV": {"rev-vdW-DF2": -1.85, "r²SCAN+rVV10": -2.02, "optB88-vdW": -1.96, "RPBE": -1.3, "range": "0.72 eV, 40% of their mean size (0.17 eV without RPBE)", "signs": "agree"}, "reaction_energy_eV": {"rev-vdW-DF2": 0.38, "r²SCAN+rVV10": 0.36, "optB88-vdW": 0.43, "RPBE": 0.34, "range": "0.09 eV, 24% of their mean size (0.07 eV without RPBE)", "signs": "agree"}, "rates": {"about": "By transition-state theory, at kT/h over the highest in free energy of the top and the two sides, with no tunnelling, diffusion or count of equivalent paths. Where two fragments meet, a constant is per site, and is to be multiplied by both coverages. The adsorbate's atoms vibrate harmonically on a rigid slab, with imaginary modes and those under 50 cm⁻¹ raised to that, which understates the entropy of what is loosely bound.", "°C": [200, 300, 400], "forward": {"rev-vdW-DF2_zero_point_change_to_the_top_eV": -0.02, "rev-vdW-DF2_prefactor_over_the_top_at_300_°C_per_s": "1.4e+13", "log10_rate_constant_per_s": {"rev-vdW-DF2": [7.9, 8.9, 9.5], "r²SCAN+rVV10": [7.0, 8.1, 8.9], "optB88-vdW": [7.8, 8.8, 9.5], "RPBE": [8.7, 9.5, 10.1], "range": [1.7, 1.4, 1.2], "range_without_RPBE": [0.9, 0.8, 0.6]}}, "backward": {"rev-vdW-DF2_zero_point_change_to_the_top_eV": 0.0, "rev-vdW-DF2_prefactor_over_the_top_at_300_°C_per_s": "6.6e+12", "log10_rate_constant_per_s": {"rev-vdW-DF2": [11.4, 11.7, 11.9], "r²SCAN+rVV10": [10.3, 10.7, 11.1], "optB88-vdW": [11.9, 12.1, 12.2], "RPBE": [11.8, 12.0, 12.1], "range": [1.6, 1.4, 1.1], "range_without_RPBE": [1.6, 1.4, 1.1]}}, "from_the_gas": {"about": "Of an ideal gas that is trapped at every collision, and then either leaves or takes this step, on 15 sites a nm².", "collisions_per_site_and_s_at_10_Pa": [8300.0, 7600.0, 7000.0], "log10_chance_per_collision": {"rev-vdW-DF2": [0.0, 0.0, 0.0], "r²SCAN+rVV10": [0.0, 0.0, 0.0], "optB88-vdW": [0.0, 0.0, 0.0], "RPBE": [0.0, 0.0, 0.0], "range": [0.0, 0.0, 0.0], "range_without_RPBE": [0.0, 0.0, 0.0]}}}, "in_rev-vdW-DF2": {"apart": {"Al(C2H5)F2*": "Al to 3 Al; F to 1 Al (×2)", "Al(C2H5)F*": "Al to 4 Al; F to 1 Al", "F*": "F to 2 Al"}, "along_the_path": {"before": {"eV_against_the_top_on_the_structures_mesh": -0.51, "parting_Al1–F9_Å": 1.88, "bonded": "Al to 2 Al; F to 1 Al (×2)"}, "top": {"eV_against_the_top_on_the_structures_mesh": 0.0, "parting_Al1–F9_Å": 3.31, "bonded": "Al to 2 Al; F to 1 Al (×2)"}, "after": {"eV_against_the_top_on_the_structures_mesh": -0.09, "parting_Al1–F9_Å": 4.85, "bonded": "Al to 3 Al; F to 1 Al (×2)"}}, "at_the_top": {"bonds_to_the_slab_Å": {"Al1–Al(s)": [2.51, 3.12], "F9–Al(s)": [1.71], "F10–Al(s)": [1.88]}, "own_bonds_Å": {"Al1–C2": 1.97, "C2–C5": 1.54, "Al1–F10": 1.85}, "bader_charge_e": -1.54, "bader_charges_e": {"Al1": 1.04, "C2": -0.68, "C5": 0.04, "F9": -0.92, "F10": -0.97}, "work_function_eV": {"clean": 3.87, "with_it": 4.06}, "largest_move_of_a_slab_atom_Å": 0.42, "wavenumbers_cm-1": "38i 35 48 71 101 110 113 142 200 207 248 349 450 530 571 614 893 930 984 1165 1210 1366 1390 1445 1457 2917 2929 2956 2985 2989", "structure_Å": "Al1 0.00 0.00 2.32; C2 0.38 0.29 4.23; H3 -0.48 -0.11 4.80; H4 1.25 -0.33 4.51; C5 0.62 1.77 4.57; H6 -0.25 2.39 4.30; H7 1.49 2.18 4.04; H8 0.79 1.91 5.65; F9 -3.29 0.04 1.96; F10 0.09 -1.81 1.96; Al(s) -0.10 -2.23 0.14; Al(s) -0.61 0.81 0.03; Al(s) -3.43 -0.12 0.26"}}, "notes": ["No barrier was sought between the gas and its adsorbed state."], "run_times": ["a search for a fragment's poses with the learned potential PET-MAD (100 atoms): 995 s on 16 vCPUs (Intel Xeon).", "a search for a step's saddles with the learned potential PET-MAD (100 atoms): 2,036 s on 16 vCPUs (AMD EPYC).", "rev-vdW-DF2 search for a saddle and its ends in our DFT code, with the learned potential PET-MAD choosing the steps, 2 runs (100 atoms): 711 to 763 s each on 16 vCPUs (AMD EPYC, Intel Xeon).", "rev-vdW-DF2 relaxation of a slab in our DFT code (90 atoms): 31 s on 16 vCPUs (AMD EPYC).", "rev-vdW-DF2 single point on a slab in our DFT code, with a search for lower electronic states, 3 runs (90 to 100 atoms): 22 to 774 s each on 16 vCPUs (AMD EPYC, Intel Xeon).", "r²SCAN+rVV10 single point on a slab in our DFT code, with a search for lower electronic states, 2 runs (90 to 100 atoms): 136 to 209 s each on 16 vCPUs (AMD EPYC, Intel Xeon).", "optB88-vdW single point on a slab in our DFT code, with a search for lower electronic states, 2 runs (90 to 100 atoms): 48 to 123 s each on 16 vCPUs (AMD EPYC, Intel Xeon).", "RPBE single point on a slab in our DFT code, with a search for lower electronic states, 2 runs (90 to 100 atoms): 46 to 205 s each on 16 vCPUs (AMD EPYC, Intel Xeon).", "searches for saddles and their ends with a learned potential, and not DFT (100 atoms): 32 s on one shared H100.", "rev-vdW-DF2 force constants of an adsorbate by finite differences in our DFT code, 2 runs (100 atoms): 707 to 1,602 s each on 16 vCPUs (Intel Xeon)."]}